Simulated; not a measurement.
{"formula": "ScRuAl", "space_group": "I4mm", "property": "a calculation that gave no result", "of": {"calculation": "a search for hops in a learned potential", "settings": {"ion": "Al", "by": "vacancy"}}, "method": {"name": "a search for hops in a learned potential, for the crystal as relaxed in r²SCAN", "program": "UPET 0.3.1, and the DFT code"}, "caution": "The crystal's structure or ground state is in some doubt; see the notes after the results.", "structure": {"cell": {"a": 3.202, "c": 9.572}, "sites": [["Sc", "2a", 0, 0, 0], ["Ru", "2a", 0, 0, 0.3328], ["Al", "2a", 0, 0, 0.7034]], "relaxed_in": "r²SCAN", "starting_structure": "a calculated one from the Open Quantum Materials Database"}, "ground_state": {"method": "r²SCAN", "program": "dft", "energy_above_hull_meV_per_atom": 3, "magnetic_order": "none"}, "notes_on_the_results": {"notes": ["No barrier is given for Al by vacancies, since the lowest path that was found between Al's own sites needs a hop of 3.20 Å, while Ru's lie 2.58 Å from them, so that a cycle of jumps through those, which isn't tried, may be lower. So DFT had no sound path to calculate. The search ran in the learned potential PET-MAD, in a supercell of 48 atoms that repeats every 9.1 Å, with the crystal's lattice held. The vacancy and its saddles were then relaxed again in a cell of 192 atoms (16.0 Å), whose energies are given. Energies are counted from the vacancy's lowest form. The lowest hop is one of 3.20 Å along a, with its saddle at 2.55 eV. Of 3 candidate hops, 1 was followed to a saddle. As the potential relaxes them, without DFT, the hops that it followed to a saddle cross the crystal in the ab plane at 2.55 eV, which fails a check and may be far off. That figure doesn't count as a value. Every barrier, place, length and energy here, but the perfect crystal's, comes from structures that the learned potential relaxed and DFT didn't. Within one search, any second potential only recalculates the energies, with no atom moved, and its figures aren't given here.", "The remaining notes are on the crystal's structure and ground state.", "The ground state's bands, in r²SCAN, touch or overlap only slightly, and that functional can close a real gap."]}, "run_times": {"this_calculation": ["The learned potential PET-MAD, relaxations and nudged elastic bands for a vacancy's hops, then single points of the smaller cell in PET-OMat (47 atoms, at least 1 path, minima and saddles relaxed again with 191 atoms): 8.0 min on 16 vCPUs (AMD EPYC)."]}}